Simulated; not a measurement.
{"formula": "CsCe(SeO4)2", "space_group": "P-3", "property": "magnetic ground state among collinear orders", "method": {"name": "r²SCAN", "program": "dft", "known_error": "On compounds of Ce, Yb and the actinides in our tests, it told rightly whether a magnet has a net moment or is an antiferromagnet in 29 of 41, and gave moments to 30 of 43 that have no magnetic order. Its competing phases and elements may have used any of our builds. Put on one zero, their energies agreed within 0.13 meV per atom in nine of ten, but about one magnetic run in fifty ended in another state."}, "notes": ["The moments are spins alone, and a site's is that within a sphere whose radius is about 0.4 of its atom's shortest bond.", "r²SCAN leaves the 4f electron of trivalent Ce at the Fermi level, which can make an insulator a metal. A partly filled 4f shell has several states in r²SCAN, and a calculation can end in one that is up to 0.1 eV per atom above the lowest.", "The moment on Ce is the spin alone, without the orbital moment, which opposes the spin and is usually larger."], "caution": "Some of these results are doubtful; see the notes after them.", "values": {"magnetic_order": "antiferromagnetic", "kind_of_order_is_decided_in_this_method": false, "net_moment_μB_per_formula_unit": 0.0, "site_moments_μB": {"Ce": [0.95, -0.95]}, "list_of_orders": [{"order": "the ground state's order (spins opposed in none of the Ce–Ce pairs at 5.58 Å and all at 9.02 Å)", "energy_meV_per_magnetic_atom": -0.2}, {"order": "parallel spins", "energy_meV_per_magnetic_atom": 0}, {"order": "spins opposed in 2/3 of the Ce–Ce pairs at 5.58 Å and none at 9.02 Å", "energy_meV_per_magnetic_atom": 0.0}, {"order": "spins opposed in 2/3 of the Ce–Ce pairs at 5.58 Å and all at 9.02 Å", "energy_meV_per_magnetic_atom": 0.1}]}, "structure": {"cell": {"a": 5.579, "c": 9.022}, "sites": [["Cs", "1a", 0, 0, 0], ["Ce", "1b", 0, 0, 0.5], ["Se", "2d", "1/3", "2/3", 0.2705], ["O", "2d", "1/3", "2/3", 0.0915], ["O", "6g", 0.0872, 0.3669, 0.336]], "relaxed_in": "r²SCAN", "starting_structure": "a calculated one from the Alexandria database"}, "ground_state": {"method": "r²SCAN", "program": "dft", "energy_above_hull_meV_per_atom": 28}, "notes_on_the_results": {"notes": ["By their coarse meshes of k-points, the list's energies can be several meV off.", "The lowest orders that were compared lie within 1 meV per magnetic atom of each other, so in this method the crystal would order only below about 10 K, if at all, unless other pairs of spins couple more strongly.", "The magnetic order is undecided, since the lowest states are too close to rank with confidence. One of them has a net moment of 1.0 μB per formula unit, and the values are for another. Spins are parallel out to 5.58 Å, and opposed in all of the Ce–Ce pairs at 9.02 Å and in none at 9.66 Å. The spins form alternating (001) layers, 9.0 Å apart.", "This is the lowest state found from five collinear starts. The list's distances and energies, per Ce, are from rougher runs with fewer k-points, on the structure relaxed from parallel spins. With the full k-points, and relaxed only where that promised a gain, this state lies 0.4 meV per Ce below parallel spins. Relaxing this order promised next to no gain, so its structure is the one to which the parallel start relaxed. The list leaves out the state without moments, which lies at +730.", "Beside the open 4f shell of trivalent Ce, the gap in r²SCAN usually opens at the 4f levels, and one of this size was typically a third of HSE06's in our tests."]}}